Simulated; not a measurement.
{"formula": "YFeO3", "space_group": "Pnma", "property": "relaxed structure and ground state", "method": {"name": "PBE", "program": "VASP 6.6.1", "in_general": "The crystal is relaxed with density functional theory in VASP, a plane-wave PAW code, using PBE, a GGA functional, with spin. DFT starts from a learned potential's guess (PET-MAD or PET-OMat) where that lies near the starting structure, and from the starting structure too where the guess goes far. A few collinear magnetic orders are tried wherever a moment survives, and the relaxation keeps the starting symmetry unless such an order lowers it. All this is at 0 K, for perfectly ordered crystals, without zero-point energy, spin–orbit coupling, a Hubbard U or long-range dispersion forces. VASP gives the energies, forces and stresses, and our own optimiser moves the atoms and the cell, with the stress corrected for the finite cutoff."}, "structure": {"cell": {"a": 5.652, "b": 7.645, "c": 5.287}, "sites": [["Y", "4c", 0.0722, 0.25, 0.4802], ["Fe", "4a", 0, 0, 0], ["O", "4c", 0.4585, 0.25, 0.6145], ["O", "8d", 0.1936, 0.5586, 0.6929]], "relaxed_in": "PBE", "starting_structure": "a measured one from the Crystallography Open Database", "before_relaxation": {"space_group": "Pnma", "cell": {"a": 5.588, "b": 7.595, "c": 5.274}, "sites": [["Y", "4c", 0.0685, 0.25, 0.4821], ["Fe", "4a", 0, 0, 0], ["O", "4c", 0.4603, 0.25, 0.6104], ["O", "8d", 0.1954, 0.5567, 0.6922]]}}, "values": {"volume_Å3_per_atom": 11.42, "density_g_per_cm3": 5.6, "formation_energy_eV_per_atom": -2.423, "band_gap_eV": 0.58, "least_direct_gap_eV": 0.58, "magnetic_order": "antiferromagnetic", "net_spin_moment_μB_per_formula_unit": 0.0, "largest_atomic_spin_moment_μB": 3.54}, "measured": ["Measured at an unlisted temperature: a = 5.588 Å, b = 7.595 Å and c = 5.274 Å (Acta Crystallographica B, 1995; COD 2101386). The relaxed volume is 2.1% larger. In the measured cell, the relaxed fractional coordinates put every atom within 0.03 Å of its measured place."], "notes_on_the_results": {"notes": ["Relaxed YFeO₃: space group Pnma, 20 atoms in the primitive cell, 11.42 Å³ per atom, 5.60 g/cm³", "Neighbours: Y has 8 O at 2.24 to 2.70 Å [1 more O at 3.21 Å]. Fe has 6 O (2 at 2.01, 2 at 2.02 and 2 at 2.06 Å) [FeO₆ octahedron]. O1 has 2 Fe at 2.02 Å (142° apart) and 2 Y at 2.24 and 2.30 Å. O2 has 2 Fe at 2.01 and 2.06 Å (144° apart) and 3 Y (1 at 2.29, 1 at 2.49 and 1 at 2.70 Å). The shortest Y–Fe distance is 3.08 Å, Y–Y 3.73 Å and Fe–Fe 3.82 Å.", "Formation energy: −2.423 eV per atom, from hcp Y (space group P6_3/mmc), ferromagnetic bcc Fe (space group Im-3m) and O₂ molecules.", "Magnetism: antiferromagnetic, with no net moment. Spins are opposed in all of the Fe–Fe pairs at 3.82 Å and in all at 3.87 Å. The spins form alternating (110) layers, 2.3 Å apart. The pairs that O bridges at over 140° are Fe–O–Fe at 3.82 Å (142°) and 3.87 Å (144°), all opposed. The moments within atomic spheres, whose radii are about 0.4 of each atom's shortest bond and so grow with it, are Fe ±3.54 μB.", "This is the lowest state found from 30 collinear starts. On one structure close to the final one, rougher runs with fewer k-points give the states these energies in meV per Fe, by the share of Fe–Fe pairs that are opposed: this order (all at 3.82 Å and all at 3.87 Å), −239; none at 3.82 Å and all at 3.87 Å, −147; half at 3.82 Å and half at 3.87 Å, −87; none at 3.82 Å and half at 3.87 Å, −67; parallel, 0. With each relaxed and with the full k-points, this state lies 186 meV per Fe below parallel spins. The list leaves out further states, from −56 up. In the list, the states at −147, −67 and 0 are metals.", "Band gap (PBE): 0.58 eV, direct, at the zone-boundary point k = (0, 0.5, 0.5). Here k is in the reciprocal axes of the conventional cell."]}, "run_times": {"this_calculation": ["VASP, PBE single point, 38 runs: from 60 s (20 atoms, 72 k-points, light settings) to 13 min (40 atoms, 32 k-points, spin-polarised, light settings) on 32 vCPUs, summing to 3.2 h.", "The learned potential PET-OMat, finite-difference Hessian to precondition DFT's relaxation, 3 runs (20 atoms): 8 to 10 s each on 4 vCPUs (AMD EPYC), summing to 27 s.", "VASP, PBE relaxation, 3 runs (20 atoms, spin-polarised): from 10 min (48 k-points, 8 steps) to 29 min (96 k-points, 8 steps) on 32 vCPUs (AMD EPYC), summing to 61 min.", "VASP, PBE single point with band energies (20 atoms, 96 k-points, bands at 194 k-points, spin-polarised): 16 min on 32 vCPUs (AMD EPYC).", "Together these used 142 vCPU-hours."]}}